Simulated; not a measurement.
{"formula": "CaNi2Al", "space_group": "Pmmn", "property": "plasma frequency and Fermi velocity", "method": {"name": "r²SCAN", "program": "The DFT code and BoltzTraP2 26.3.1", "known_error": "In our tests on 28 metals, its plasma frequencies missed the measured ones by 13% in the median and were mostly too high, most of all in the magnets Fe and FeSn, at 1.7 and 2.6 times the measured."}, "notes": ["BoltzTraP2 interpolated the bands from 618 irreducible k-points. The sums over the Fermi surface are at 300 K, without spin–orbit coupling. The plasma frequency is Drude's, unscreened. All electrons are taken to have one mean free path λ, which isn't calculated. Correlations that make electrons heavier are left out."], "values": {"plasma_frequency_eV": 3.8, "rms_fermi_velocity_1e5_m_per_s": 4.93, "resistivity_times_mean_free_path_1e-16_ohm_m2": 18.0, "lowest_plasma_frequency_eV": 1.83, "highest_plasma_frequency_eV": 4.81, "resistivity_times_mean_free_path_along_best_axis_1e-16_ohm_m2": 12.3, "resistivity_times_mean_free_path_along_worst_axis_1e-16_ohm_m2": 53.1}, "structure": {"origin_choice": 2, "cell": {"a": 4.079, "b": 6.476, "c": 5.417}, "sites": [["Ca", "2a", 0.25, 0.25, 0.1342], ["Ni", "4e", 0.25, 0.061, 0.6122], ["Al", "2b", 0.25, 0.75, 0.3684]], "relaxed_in": "r²SCAN", "starting_structure": "a calculated one from the Alexandria database"}, "ground_state": {"method": "r²SCAN", "program": "dft", "energy_above_hull_meV_per_atom": 52, "magnetic_order": "none"}, "notes_on_the_results": {"notes": ["The plasma frequency is 4.81 eV along a, 4.10 along b and 1.83 along c, with a root mean square of 3.80. On their own k-mesh, these sums have 0.41 states per eV and atom at the Fermi level.", "The resistivity times λ is 12.3 × 10⁻¹⁶ Ω m² along a, 15.1 along b and 53.1 along c, with a harmonic mean of 18.0.", "The remaining notes are on the crystal's structure and ground state.", "Another structure of this formula, one from Alexandria in space group P6_3/mmc, lies 11 meV per atom below the crystal."]}, "run_times": {"this_property": ["r²SCAN single point with band energies (8 atoms, 300 k-points, bands at 96 k-points): 16 s on 4 vCPUs (AMD EPYC).", "r²SCAN single point with band energies, 4 runs (8 atoms, 300 k-points): from 11 s (bands at 252 k-points) to 24 s (bands at 618 k-points) on 16 vCPUs (Intel Xeon), summing to 61 s.", "BoltzTraP2, band interpolation and Boltzmann transport, 3 runs (8 atoms): from 3 s (5 bands, 96 irreducible k-points) to 6 s (6 bands, 618 irreducible k-points) on 4 vCPUs (AMD EPYC), summing to 13 s.", "Together these used 18 vCPU-minutes."]}}